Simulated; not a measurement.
{"material": "amorphous Hf₀.₆Y₀.₄O₁.₈ on 4H-SiC", "family": "amorphous insulators on GaN and silicon carbide", "design": {"channel": "4H-SiC", "host": "Hf", "guest": "Y", "share": 0.4, "nitrogen": 0}, "what": "band alignment of amorphous Hf₀.₆Y₀.₄O₁.₈ on 4H-SiC(0001)", "method": "The line-up is the mean of 10 stacks in r²SCAN, and the insulator's edges are the median of 6 vibrating cells in dielectric-dependent PBE0. All were quenched with the learned potential PET-MAD. The channel's edges are HSE06's, with spin–orbit coupling. The code is our DFT code, but for the channel's lattice and spin–orbit shift and the permittivity, which are VASP's. The interfaces are abrupt, with no interlayer. A stack has a gap if r²SCAN gives it over 0.3 eV at its one k-point. The others are averaged in, and the barriers are unsound if they are the majority. The optical permittivity is from r²SCAN in VASP.", "check_against_measurements": {"summary": "Barriers for holes were compared with 18 photoemission values from three groups, mostly of simple oxides on GaN. A change of insulator within one group's values was 0.63 eV off, against 1.03 eV for predicting no change, but among the metal oxides alone it was hardly better than predicting no change. Barriers for electrons failed the same check (1.6 eV off, no better than no change), and oxynitrides, the interface's own dipole and the other properties are unchecked.", "properties": {"barrier for holes": {"bar": "missed, with an error in a change of 0.63 eV, where 0.5 was allowed and predicting no change gives 1.03", "least_change_taken_as_resolved": "0.65 eV"}}, "failed": {"barrier for electrons": "an error in a change of 1.63 eV, against a bar of 0.50 and 1.60 for predicting no change"}}, "known_limit": "Against 12 measured cases on GaN and SiC, ten of this method's conduction edges were within about 0.8 eV, as often high as low. MgO's was about 3 eV too low, and that of an oxide of Al and Ti 1.5 eV too high. So a change in the barrier for electrons between insulators was no better than predicting none.", "caveats": ["By our own rule, a cell is partly crystallised if its cations' strongest Bragg peak is over half a perfect crystal's. Glassy ones have 0.15 to 0.4 of it, and some lie between.", "The hybrid's gaps of these glasses can miss those of real films by about 2 eV either way. Silica's is 9.9 eV against a measured 8.9 (Afanas'ev and Stesmans, 2000), and MgO's barriers on GaN are 2.3 eV for holes and 0.1 for electrons, against a measured 1.2 and 2.8 (Supardan and colleagues, 2019)."], "against_photoemission": "This very pair wasn't compared. In the check's HfO₂ on 4H-SiC, the insulator's conduction edge over the channel's valence edge is 0.23 eV above one group's measured value, and the barrier for holes is 0.57 eV above one group's measured value. This design may miss by another amount.", "percent_of_stacks_with_a_gap": 100.0, "channel_gap_ev": 3.137, "values": {"electron_barrier_ev": 0.622, "hole_barrier_ev": 2.462, "insulator_gap_ev": 6.222, "density_g_cm3": 7.385, "optical_permittivity": 3.933}, "standard_errors_of_sampling": {"electron_barrier_ev": 0.11, "hole_barrier_ev": 0.104, "insulator_gap_ev": 0.034, "density_g_cm3": 0.122, "optical_permittivity": 0.044}, "partly_crystallised_but_counted_with_the_rest": {"stacks": "3 of 10", "cells_of_the_glass": "0 of 6"}, "definitions": "The barrier for holes is the channel's valence edge less the insulator's, and that for electrons is the insulator's conduction edge less the channel's. By our own rule, the glass's valence edge passes over one filled level for every 20 anions, which in oxides usually puts it 0.2 to 0.7 eV under the highest, and with nitrogen can put it further. Its conduction edge passes over up to as many empty levels that are spread over fewer than ten atoms.", "run_times": ["r²SCAN and HSE06 on the channel's crystal in our DFT code (8 atoms): 8 s on 16 vCPUs (Intel Xeon).", "melt, quench and vibrations of the glass with PET-MAD, 6 runs (98 atoms): 840 to 2,574 s each on 4 vCPUs (AMD EPYC, Intel Xeon).", "r²SCAN relaxation of the glass in our DFT code, 6 runs (98 atoms): 110 to 1,325 s each on 16 vCPUs (AMD EPYC, Intel Xeon).", "levels of the glass in our DFT code, once with HSE06 and twice with dielectric-dependent PBE0, 6 runs (98 atoms): 412 to 1,794 s each on 16 vCPUs (AMD EPYC, Intel Xeon).", "melt and quench of the insulator on the channel with PET-MAD, 10 runs (278 atoms): 1,078 to 1,983 s each on 16 vCPUs (AMD EPYC).", "r²SCAN relaxation of the stack in our DFT code, 10 runs (374 atoms): 321 to 508 s each on 16 vCPUs (Intel Xeon)."]}